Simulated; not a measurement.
{"formula": "ZrCl4", "space_group": "P2/c", "property": "Seebeck coefficient against doping and temperature", "of": {"carriers": "electrons"}, "method": {"name": "Boltzmann equation at a constant relaxation time, on r²SCAN's bands with spin–orbit coupling and without rVV10", "program": "The DFT code and BoltzTraP2 26.3.1", "known_error": "In our only tests with gaps over 1 eV in r²SCAN, on three oxides and TiCoSb, whose gaps reach 2.2 eV, it fell short of all 14 measured coefficients, typically by a third."}, "notes": ["BoltzTraP2 interpolated the bands from 142 k-points that symmetry leaves distinct, and misses further points near the edges by about 2 meV.", "Each mass is that of one parabolic band with as many electrons and the same conductivity or Seebeck coefficient.", "The values without an axis are for grains of all orientations side by side. In so low a symmetry the axes are the conductivity's principal ones, which are found anew at each doping and temperature.", "While one sign of carrier conducts, the coefficient depends on how the relaxation time changes with energy, and not on its length. The second set of values has scattering in proportion to the density of states, which in doped crystals missed measurements by more, nearly always falling short, and sometimes had the wrong sign.", "Doping only moves the Fermi level in the static crystal's bands, which is crude at 10²¹ per cm³. Phonon drag and polarons are left out, and whether the crystal can be so doped or so heated isn't calculated.", "The remaining notes are on the crystal's structure and ground state.", "The gap of a halide in r²SCAN+rVV10 is typically 25 to 35% too narrow, by our tests."], "caution": "Some of these results are doubtful; see the notes after them.", "structure": {"cell": {"a": 6.307, "b": 7.341, "c": 6.214, "beta": 109.05}, "sites": [["Zr", "2e", 0, 0.1672, 0.25], ["Cl", "4g", 0.2306, 0.1093, 0.9973], ["Cl", "4g", 0.2572, 0.3684, 0.4852]], "relaxed_in": "r²SCAN+rVV10", "starting_structure": "a measured one from the Crystallography Open Database"}, "values": {"net_doping_per_cm3": [1e+18, 1e+19, 1e+20, 1e+21], "seebeck_coefficient_microvolt_per_K": {"300 K": [-734, -535, -339, -154], "600 K": [-802, -603, -405, -208], "900 K": [-835, -636, -438, -239]}, "seebeck_coefficient_with_scattering_by_density_of_states_microvolt_per_K": {"300 K": [-655, -457, -262, -90], "600 K": [-756, -558, -360, -169], "900 K": [-806, -608, -410, -215]}, "seebeck_coefficient_by_axis_microvolt_per_K": {"best conducting": {"300 K": [-729, -531, -334, -151], "600 K": [-803, -605, -406, -210], "900 K": [-838, -640, -441, -243]}, "second": {"300 K": [-752, -554, -356, -165], "600 K": [-806, -608, -409, -210], "900 K": [-832, -633, -435, -235]}, "third": {"300 K": [-722, -524, -328, -146], "600 K": [-793, -594, -396, -199], "900 K": [-831, -632, -434, -236]}}, "conductivity_over_relaxation_time_1e18_per_ohm_m_s": {"300 K": [0.006, 0.06, 0.59, 5.0], "600 K": [0.0036, 0.036, 0.35, 3.2], "900 K": [0.0025, 0.025, 0.25, 2.3]}, "conductivity_over_relaxation_time_by_axis_1e18_per_ohm_m_s": {"best conducting": {"300 K": [0.0086, 0.086, 0.84, 7.1], "600 K": [0.0051, 0.051, 0.5, 4.6], "900 K": [0.0036, 0.036, 0.36, 3.3]}, "second": {"300 K": [0.0049, 0.049, 0.49, 4.5], "600 K": [0.0032, 0.032, 0.32, 2.9], "900 K": [0.0022, 0.022, 0.22, 2.1]}, "third": {"300 K": [0.0044, 0.044, 0.43, 3.5], "600 K": [0.0024, 0.024, 0.24, 2.1], "900 K": [0.0016, 0.016, 0.16, 1.5]}}, "fermi_level_above_the_conduction_band_bottom_eV": {"300 K": [-0.16, -0.1, -0.04, 0.03], "600 K": [-0.38, -0.27, -0.15, -0.02], "900 K": [-0.63, -0.45, -0.27, -0.08]}, "conductivity_mass_in_electron_masses": {"300 K": [4.7, 4.7, 4.8, 5.6], "600 K": [7.9, 7.9, 8.0, 8.8], "900 K": [11, 11, 11, 12]}, "seebeck_mass_in_electron_masses": {"300 K": [6.4, 6.4, 6.4, 6.3], "600 K": [5.4, 5.4, 5.4, 5.1], "900 K": [4.7, 4.7, 4.7, 4.5]}, "highest_power_factor_over_relaxation_time_1e10_W_per_m_K2_s": {"300 K": 12, "600 K": 14, "900 K": 13}, "doping_at_that_power_factor_per_cm3": {"300 K": 8e+20, "600 K": 1e+21, "900 K": 1e+21}, "seebeck_coefficient_at_that_power_factor_microvolt_per_K": {"300 K": -174, "600 K": -208, "900 K": -239}, "gap_of_these_bands_eV": 3.92}, "ground_state": {"method": "r²SCAN+rVV10", "program": "dft", "energy_above_hull_meV_per_atom": 0, "magnetic_order": "none"}, "notes_on_the_results": {"notes": ["The bands have a gap of 3.92 eV, against a gap of 3.93 eV without spin–orbit coupling.", "Within 0.3 eV of their bottom, the conduction bands have minima at a point near k = (0.37, 0, −0.48) (2 valleys), at the zone-boundary point k = (0.5, 0, −0.5) (one valley, 0.03 eV higher), at the zone-boundary point k = (0.5, 0.5, 0) (one valley, 0.04 eV higher), at Γ (one valley, 0.06 eV higher) and further off at other points. Here k is in the reciprocal axes of the conventional cell. Valleys with a barrier of under 15 meV between them count as one.", "The highest power factor is sought among the dopings of 10¹⁷ to 10²¹ per cm³ that give the coefficient the carriers' own sign, and leave the Fermi level within 0.5 eV of the gap. At 600 and 900 K it is still rising at one of those limits."]}, "run_times": {"this_property": ["r²SCAN single point, 2 runs (10 atoms): 7 s (45 k-points) and 11 s (144 k-points) on 4 vCPUs (AMD EPYC).", "r²SCAN single point with band energies (10 atoms, 45 k-points, bands at 86 k-points): 8 s on 16 vCPUs (Intel Xeon).", "r²SCAN single point with band energies, 3 runs (10 atoms, 45 k-points): from 7 s (bands at 10 k-points) to 11 s (bands at 26 k-points) on 4 vCPUs (AMD EPYC), summing to 28 s.", "r²SCAN+SOC single point with band energies, 2 runs (10 atoms, 45 k-points): 28 s (bands at 124 k-points) and 50 s (bands at 50 k-points) on 16 vCPUs.", "BoltzTraP2, band interpolation and Boltzmann transport (10 atoms, 18 bands, 142 irreducible k-points): 6 s on 4 vCPUs (Intel Xeon).", "BoltzTraP2, band interpolation and search for valleys (10 atoms, 18 bands, 142 irreducible k-points): 3 s on 4 vCPUs (AMD EPYC).", "Together these used 27 vCPU-minutes."]}}